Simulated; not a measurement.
{"material": "amorphous SiO₂/largely crystalline HfO₂ with an oxide layer of 50% Ag and 50% Ge", "family": "dipole layers between amorphous silica and largely crystalline hafnia", "design": {"dopant": "Ag", "codopant": "Ge", "share": 50}, "added_cations_1e14_per_cm2": {"Ag": 3.63, "Ge": 3.63}, "method": "Learned potentials made this structure. NEP89 quenched the two films, and PET-MAD relaxed them, and then, with every mass set to 25 u, melted the middle of the stack at 5000 K, held it at 3200 K for 4.5 ps, cooled it to 1400 K in 9 ps and then to 100 K, and relaxed it. r²SCAN at 500 eV (PAW, Γ point, dipole correction) then relaxed it for up to 12 steps, towards 0.12 eV/Å. Atoms tagged 0 stayed where the potentials put them, and those tagged 2 moved as one body. The undoped stacks' and crystalline oxides' values were calculated beforehand in the DFT code, with the same PAW files. A threshold shift is the vacuum step of a blank, which is the same stack with a layer of HfO₂, less this stack's.", "check_against_measurements": "This method missed its check: for six elements, differences between mean shifts were 0.32 V off, where 0.25 was allowed and predicting no change gives 0.44. That supports a large change's direction, and not its size. The other quantities are unchecked. No measured shift was compared for Ag. No measured shift was compared for Ge.", "limits": "There is no silicon channel, gate metal or fixed charge, and the layer was put at the interface by hand. The potentials have no explicit long-range electrostatics. PET-MAD's energies favour large dipoles more than r²SCAN's do, so it probably exaggerates differences between layers. The slab's free faces can set its gap. The melt's height is fixed by an assumed volume for each oxide, which the added thickness mostly repeats.", "note": "This is one small glass. Its step scatters from glass to glass by 0.6 to 1.2 V, depending on the layer, so only the mean of many is a prediction. A state's shares are as the DFT code divides it among the atoms, and another division would give other shares.", "zero_of_the_shifts": "The blank only adds HfO₂ to HfO₂, which should shift nothing, yet its vacuum step lies 0.26 ± 0.05 V from that of the stack with no layer, for an unknown cause. So the zero of these shifts is unsure by about that much, and those from the blank were mostly more negative than the measured ones.", "threshold_shift_of_all_cells_V": {"mean": -0.768, "standard_error": 0.079, "cells": 123, "mean_from_the_stack_with_no_layer": -0.512}, "r2SCAN": {"vacuum_step_hafnia_less_silica_eV": -0.412, "slab_gap_eV": 2.671, "highest_filled_state_shares": {"Si": 0.02, "O": 0.36, "Hf": 0.01, "Ge": 0.01, "Ag": 0.61}, "lowest_empty_state_shares": {"Si": 0.07, "O": 0.44, "Hf": 0.01, "Ge": 0.01, "Ag": 0.46}, "threshold_shift_V": -1.214, "largest_force_left_eV_per_angstrom": 0.098, "dopants": {"Ag": {"effective_coordination_number": 2.82, "oxygen_bond_angstrom": 2.25, "share_of_its_oxygens_on_Si": 0.7, "share_of_its_oxygens_on_Hf": 0.4}, "Ge": {"effective_coordination_number": 4.18, "oxygen_bond_angstrom": 1.772, "share_of_its_oxygens_on_Si": 0.38, "share_of_its_oxygens_on_Hf": 0.62}}, "Si_O_Si_bridges": 42, "oxygens_on_one_Si": 12, "O_O_bonds": 0}, "structure_from_the_learned_potentials": {"cell_angstrom": [10.5, 10.5, 29.0], "elements": "Si Si O O Si O O Si O Si Si Si O O O O Si Si O O O O Si O O O O O Si O Si O O O O O Si O Si O Si O O O O O O O O O Si O Si Si Si Si O Si O O O O O Si Si O O O O O O Si O O O O O O Hf O O O O O Hf O O Hf O Hf O O Hf O O O Hf Hf O Hf Hf O O Hf O O O O Hf Hf O Hf Hf Hf O O O O Hf O O O O O O O Hf O Hf Hf O O Hf O O O O Hf Hf Hf O Hf O O Ge Ag O O O O O Ge O O Ag O O Ge O Ag Ge Ag", "tags": "100111101110010111010010101001011010100111000111111010001110000100111010112212212112222221111121121222211212222121211112221111112122212121211122111111111111111111", "positions_angstrom": [[10.5, 4.768, 15.183], [10.06, 7.42, 6.462], [2.42, 7.739, 7.601], [3.774, 8.172, 9.948], [3.061, 9.252, 13.75], [0.409, 3.453, 9.473], [6.293, 5.427, 10.537], [6.4, 3.985, 7.009], [8.743, 9.365, 11.82], [1.328, 0.774, 12.522], [7.121, 9.581, 11.976], [7.18, 6.887, 6.156], [9.618, 8.591, 7.514], [2.272, 1.845, 13.294], [2.889, 2.609, 8.525], [0.378, 9.424, 9.872], [9.58, 2.527, 13.206], [7.209, 4.311, 9.834], [6.654, 5.325, 6.066], [10.052, 3.368, 14.546], [2.307, 5.9, 5.805], [6.117, 7.909, 5.426], [4.931, 5.026, 11.37], [0.992, 3.598, 6.999], [4.011, 4.308, 10.212], [8.722, 7.001, 5.596], [8.707, 4.422, 10.398], [6.251, 1.048, 8.573], [8.091, 9.01, 7.879], [6.185, 8.402, 11.299], [3.432, 8.661, 8.451], [1.679, 0.798, 10.907], [1.63, 9.778, 13.116], [0.709, 1.144, 8.446], [6.825, 9.621, 13.565], [4.889, 4.062, 7.578], [9.632, 3.096, 10.439], [2.571, 5.163, 8.279], [4.986, 8.916, 6.05], [4.332, 6.469, 11.787], [1.439, 0.071, 9.434], [9.69, 7.265, 10.681], [0.806, 8.001, 5.558], [0.138, 6.085, 7.223], [6.625, 2.439, 6.428], [6.896, 0.34, 16.041], [6.705, 0.446, 11.176], [6.209, 4.253, 15.634], [7.703, 2.611, 17.91], [8.722, 1.804, 9.942], [4.609, 8.003, 11.348], [2.778, 10.134, 8.444], [9.452, 8.824, 10.444], [1.266, 2.675, 8.334], [3.678, 4.028, 8.645], [6.469, 0.862, 6.948], [10.351, 3.132, 11.879], [9.444, 7.303, 16.168], [5.106, 4.161, 12.741], [7.447, 4.266, 8.208], [7.717, 10.283, 6.892], [4.834, 8.659, 7.657], [3.55, 8.438, 5.364], [7.068, 1.46, 9.982], [1.484, 5.181, 7.054], [7.299, 7.582, 7.642], [10.319, 1.032, 13.149], [8.229, 9.338, 9.435], [8.042, 2.537, 12.949], [5.354, 0.035, 6.023], [3.968, 8.957, 12.457], [2.321, 7.546, 5.986], [10.273, 7.932, 19.788], [5.157, 2.411, 17.766], [3.6, 4.404, 23.585], [6.045, 7.898, 23.633], [4.988, 0.879, 19.724], [6.365, 6.146, 21.821], [7.482, 0.898, 22.1], [7.012, 5.908, 18.222], [3.644, 6.143, 21.624], [0.036, 9.736, 17.904], [2.487, 7.848, 19.992], [8.898, 9.646, 21.624], [7.482, 4.397, 22.107], [8.852, 7.898, 23.581], [3.598, 0.899, 23.576], [2.233, 7.895, 22.102], [6.04, 0.894, 23.626], [2.327, 6.373, 15.641], [2.472, 0.986, 19.899], [3.812, 5.362, 14.985], [9.166, 9.632, 19.503], [2.721, 6.52, 17.708], [8.846, 0.9, 23.577], [1.652, 1.132, 16.11], [1.163, 8.016, 18.348], [10.146, 6.146, 23.21], [0.03, 2.864, 18.316], [2.233, 4.397, 22.107], [4.898, 9.644, 23.204], [6.364, 2.648, 21.818], [1.118, 9.647, 21.822], [6.361, 4.093, 17.613], [2.778, 7.99, 14.67], [6.044, 4.393, 23.636], [0.197, 5.598, 18.725], [8.892, 2.651, 21.624], [4.895, 6.145, 23.212], [2.23, 0.898, 22.105], [3.643, 2.654, 21.626], [8.864, 6.237, 19.428], [7.485, 7.896, 22.106], [3.895, 2.625, 19.405], [1.114, 6.146, 21.815], [7.671, 0.923, 19.941], [9.257, 5.763, 15.596], [8.813, 7.414, 17.634], [8.943, 2.514, 19.531], [8.85, 4.404, 23.582], [3.646, 9.644, 21.62], [1.113, 2.647, 21.815], [10.238, 0.875, 19.722], [4.993, 7.668, 19.393], [2.462, 2.84, 17.995], [8.158, 4.366, 19.981], [1.249, 0.933, 18.237], [7.705, 7.905, 19.986], [10.145, 9.645, 23.211], [3.71, 6.143, 19.486], [0.795, 7.894, 23.632], [0.789, 0.898, 23.634], [4.895, 2.646, 23.211], [2.346, 4.458, 19.87], [0.793, 4.394, 23.632], [4.885, 4.503, 19.125], [3.602, 7.897, 23.575], [3.936, 9.595, 19.47], [10.144, 2.647, 23.209], [6.607, 7.982, 18.072], [7.761, 9.691, 18.107], [6.424, 0.789, 18.143], [6.369, 9.645, 21.813], [8.892, 6.148, 21.624], [7.176, 9.294, 15.261], [0.018, 10.196, 15.272], [4.196, 2.58, 15.084], [5.257, 9.632, 17.948], [6.459, 2.934, 10.264], [1.107, 4.618, 16.42], [0.572, 7.488, 16.374], [2.898, 1.444, 14.914], [6.392, 7.974, 16.058], [0.944, 5.681, 14.21], [0.021, 6.619, 12.528], [3.741, 10.423, 14.635], [8.881, 8.544, 15.224], [4.867, 4.101, 14.505], [2.465, 9.636, 18.121], [6.84, 1.893, 14.545], [1.215, 4.187, 18.273], [0.611, 5.884, 9.83]]}, "structure_after_r2SCAN": {"cell_angstrom": [10.5, 10.5, 29.0], "elements": "Si Si O O Si O O Si O Si Si Si O O O O Si Si O O O O Si O O O O O Si O Si O O O O O Si O Si O Si O O O O O O O O O Si O Si Si Si Si O Si O O O O O Si Si O O O O O O Si O O O O O O Hf O O O O O Hf O O Hf O Hf O O Hf O O O Hf Hf O Hf Hf O O Hf O O O O Hf Hf O Hf Hf Hf O O O O Hf O O O O O O O Hf O Hf Hf O O Hf O O O O Hf Hf Hf O Hf O O Ge Ag O O O O O Ge O O Ag O O Ge O Ag Ge Ag", "tags": "100111101110010111010010101001011010100111000111111010001110000100111010112212212112222221111121121222211212222121211112221111112122212121211122111111111111111111", "positions_angstrom": [[10.418, 4.667, 14.952], [10.06, 7.42, 6.462], [2.42, 7.739, 7.601], [3.68, 8.036, 9.902], [3.034, 9.179, 13.587], [0.414, 3.503, 9.415], [6.287, 5.444, 10.503], [6.4, 3.985, 7.009], [8.728, 9.189, 11.762], [1.325, 0.733, 12.42], [7.11, 9.491, 11.796], [7.18, 6.887, 6.156], [9.618, 8.591, 7.514], [2.249, 1.8, 13.196], [2.889, 2.609, 8.525], [0.401, 9.426, 9.867], [9.572, 2.472, 13.037], [7.218, 4.325, 9.831], [6.654, 5.325, 6.066], [9.983, 3.218, 14.434], [2.307, 5.9, 5.805], [6.117, 7.909, 5.426], [4.945, 5.025, 11.354], [0.992, 3.598, 6.999], [4.0, 4.34, 10.196], [8.722, 7.001, 5.596], [8.707, 4.47, 10.395], [6.251, 1.048, 8.573], [8.091, 9.01, 7.879], [6.151, 8.384, 11.034], [3.432, 8.661, 8.451], [1.744, 0.814, 10.835], [1.604, 9.722, 12.975], [0.709, 1.144, 8.446], [6.673, 9.457, 13.336], [4.889, 4.062, 7.578], [9.654, 3.166, 10.372], [2.571, 5.163, 8.279], [4.986, 8.916, 6.05], [4.354, 6.467, 11.797], [1.448, 0.075, 9.41], [9.768, 7.189, 10.414], [0.806, 8.001, 5.558], [0.138, 6.085, 7.223], [6.625, 2.439, 6.428], [6.73, 0.237, 15.728], [6.783, 0.429, 11.106], [6.208, 4.218, 15.515], [7.675, 2.444, 17.55], [8.735, 1.873, 9.858], [4.6, 7.974, 11.266], [2.778, 10.134, 8.444], [9.484, 8.76, 10.377], [1.266, 2.675, 8.334], [3.678, 4.028, 8.645], [6.469, 0.862, 6.948], [10.4, 3.154, 11.799], [9.362, 7.224, 15.85], [5.15, 4.118, 12.67], [7.447, 4.266, 8.208], [7.717, 10.283, 6.892], [4.834, 8.659, 7.657], [3.55, 8.438, 5.364], [7.1, 1.495, 9.954], [1.484, 5.181, 7.054], [7.299, 7.582, 7.642], [10.275, 0.968, 12.93], [8.26, 9.357, 9.416], [8.044, 2.584, 12.693], [5.354, 0.035, 6.023], [3.98, 9.024, 12.29], [2.321, 7.546, 5.986], [10.179, 7.853, 19.459], [5.118, 2.384, 17.516], [3.471, 4.333, 23.233], [5.917, 7.828, 23.281], [4.874, 0.789, 19.393], [6.236, 6.076, 21.469], [7.353, 0.828, 21.749], [6.915, 5.893, 17.934], [3.516, 6.072, 21.272], [-0.067, 9.66, 17.558], [2.375, 7.777, 19.649], [8.77, 9.575, 21.272], [7.354, 4.327, 21.755], [8.724, 7.828, 23.23], [3.47, 0.828, 23.224], [2.105, 7.825, 21.75], [5.912, 0.823, 23.274], [2.256, 6.252, 15.351], [2.371, 0.904, 19.572], [3.691, 5.104, 14.86], [9.054, 9.533, 19.157], [2.622, 6.455, 17.392], [8.718, 0.83, 23.225], [1.569, 1.083, 15.87], [1.059, 7.952, 18.011], [10.018, 6.075, 22.858], [-0.037, 2.773, 18.033], [2.105, 4.327, 21.755], [4.77, 9.573, 22.852], [6.235, 2.578, 21.466], [0.99, 9.576, 21.471], [6.379, 4.009, 17.484], [2.802, 7.809, 14.34], [5.915, 4.323, 23.284], [0.047, 5.474, 18.428], [8.764, 2.581, 21.272], [4.767, 6.074, 22.86], [2.102, 0.828, 21.753], [3.515, 2.584, 21.274], [8.758, 6.159, 19.094], [7.356, 7.825, 21.754], [3.812, 2.556, 19.094], [0.986, 6.075, 21.463], [7.559, 0.832, 19.603], [9.172, 5.683, 15.282], [8.748, 7.341, 17.32], [8.851, 2.402, 19.191], [8.722, 4.333, 23.23], [3.518, 9.573, 21.268], [0.985, 2.576, 21.463], [10.126, 0.772, 19.401], [4.884, 7.6, 19.087], [2.398, 2.765, 17.687], [7.948, 4.251, 19.555], [1.147, 0.858, 17.94], [7.609, 7.857, 19.644], [10.017, 9.575, 22.86], [3.618, 6.078, 19.161], [0.667, 7.823, 23.28], [0.661, 0.828, 23.282], [4.767, 2.576, 22.859], [2.227, 4.402, 19.532], [0.665, 4.324, 23.28], [4.812, 4.444, 18.898], [3.474, 7.826, 23.223], [3.821, 9.516, 19.135], [10.016, 2.576, 22.857], [6.49, 7.918, 17.773], [7.663, 9.612, 17.745], [6.315, 0.709, 17.822], [6.241, 9.574, 21.461], [8.764, 6.078, 21.272], [7.064, 9.171, 15.01], [-0.173, 10.207, 15.074], [4.317, 2.367, 14.854], [5.146, 9.549, 17.624], [6.451, 2.949, 10.239], [1.019, 4.556, 16.176], [0.491, 7.409, 16.023], [2.908, 1.36, 14.78], [6.28, 7.841, 15.765], [0.875, 5.505, 13.928], [-0.088, 6.363, 12.255], [3.659, 10.285, 14.572], [8.771, 8.46, 14.926], [4.884, 3.964, 14.419], [2.363, 9.556, 17.783], [7.091, 1.672, 14.266], [1.13, 4.105, 17.986], [1.253, 6.403, 9.833]]}, "run_times": ["melt and quench of 2 cells with the learned potential PET-MAD, 64 runs (162 atoms): 2,078 to 6,622 s each on 4 vCPUs (AMD EPYC, Intel Xeon).", "r²SCAN relaxation, 127 runs (162 atoms): 109 to 910 s each on 16 vCPUs (AMD EPYC, Intel Xeon).", "HSE06 single point, 3 runs (162 atoms): 580 to 706 s each on 16 vCPUs (AMD EPYC)."]}